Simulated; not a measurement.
{"formula": "Li2YBiS4", "space_group": "P2/m", "property": "spin–orbit splittings at the band edges", "method": {"name": "r²SCAN with spin–orbit coupling", "program": "dft", "known_error": "In our tests on 11 semiconductors with no atom heavier than tellurium, r²SCAN's split-off energies were typically 5% under the measured ones (in Carrier and Wei, arXiv:cond-mat/0403409), while its gaps are usually too narrow, and its spin splittings have had only one test against measurement (Sakano et al., arXiv:1205.3005)."}, "notes": ["The bands, and so the gap, were made self-consistent with spin–orbit coupling, with no atom moved.", "The crystal has an inversion, which with time reversal keeps every level twofold, so no band's spins are split.", "Coordinates of k are in the reciprocal axes of the conventional cell.", "The remaining notes are on the crystal's structure and ground state.", "Without spin–orbit coupling, the gap in r²SCAN of a compound of Pb, Bi or Po can be far wider than the real one, as it is in PbTe and Bi₂Te₃.", "With spin–orbit coupling a gap in r²SCAN is usually too narrow, so it needn't be nearer the real one than the gap without."], "values": {"r²SCAN_gap_without_the_coupling_eV": 2.36, "r²SCAN_gap_with_the_coupling_eV": 1.71, "valence_top_at": "zone-boundary point k = (0, 0.5, 0)", "conduction_bottom_at": "Γ", "valence_spin_splitting_meV": 0, "valence_spin_splitting_coefficient_α_eV_Å": 0, "conduction_spin_splitting_meV": 0, "conduction_spin_splitting_coefficient_α_eV_Å": 0}, "structure": {"cell": {"a": 6.647, "b": 3.932, "c": 6.859, "beta": 110.25}, "sites": [["Li", "1a", 0, 0, 0], ["Li", "1f", 0, 0.5, 0.5], ["Y", "1e", 0.5, 0.5, 0], ["Bi", "1g", 0.5, 0, 0.5], ["S", "2m", 0.2487, 0, 0.7541], ["S", "2n", 0.2422, 0.5, 0.2394]], "relaxed_in": "r²SCAN", "starting_structure": "a calculated one from the Alexandria database"}, "ground_state": {"method": "r²SCAN", "program": "dft", "energy_above_hull_meV_per_atom": 3, "magnetic_order": "none"}, "notes_on_the_results": {"notes": ["Without the coupling, neither edge is a threefold level that lies clear of the other bands, so no split-off energy is given."]}, "run_times": {"this_property": ["r²SCAN+SOC single point with band energies (8 atoms, 54 k-points, with a search for the band edges over many further k-points): 6 s on 16 vCPUs (AMD EPYC)."]}}